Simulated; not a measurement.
{"formula": "KTeF6", "space_group": "R-3m", "property": "band gap", "method": {"name": "HSE06, without phonons or spin–orbit coupling, but for the values that name the coupling", "program": "dft", "known_error": "We have no test on such magnets, and in our tests on 44 magnetic insulators of 3d metals HSE06 missed the measured gap by 0.7 eV on average."}, "notes": ["Whether the gap is direct is judged in the zone of the magnetic cell, which is 4 times as large as the crystal's primitive cell and folds its bands.", "That is with the moments along c, and is only an estimate, since a magnet's band edges may be other states in the two methods.", "The remaining notes are on the crystal's structure and ground state.", "r²SCAN can choose the wrong magnetic order, or give one to a crystal that really has none."], "caution": "The crystal's structure or ground state is in some doubt; see the notes after the results.", "structure": {"cell": {"a": 7.666, "c": 7.528}, "sites": [["K", "3a", 0, 0, 0], ["Te", "3b", 0, 0, 0.5], ["F", "18h", 0.1178, 0.8822, 0.6566]], "relaxed_in": "r²SCAN", "starting_structure": "a calculated one from the Alexandria database"}, "values": {"band_gap_eV": 1.56, "gap_type": "indirect, but nearly direct", "least_direct_gap_eV": 1.57, "band_gap_with_spin_orbit_eV": 1.56, "sizes_of_the_largest_moments_within_atomic_spheres_μB": {"Te": 0.15, "F": 0.12}}, "ground_state": {"method": "r²SCAN", "program": "dft", "energy_above_hull_meV_per_atom": 91, "band_gap_eV": 0.61, "band_gap_with_spin_orbit_eV": 0.61, "magnetic_order": "antiferromagnetic"}, "notes_on_the_results": {"notes": ["Spin–orbit coupling doesn't change the gap in r²SCAN on this structure, and so is taken not to change HSE06's.", "The remaining notes are on the crystal's structure and ground state.", "The crystal's relaxation began in space group C2/m with 8 atoms in the primitive cell, and ended within 0.03 Å of the higher symmetry of space group R-3m.", "Each spin is spread over several atoms or lies between them. The spin density's absolute value adds up to 1.06 μB per formula unit, and the moments within atomic spheres, without their signs, to 0.81. The state that counts as parallel spins has a net moment of 1.00 μB per formula unit.", "By the formula's charges, its Te has a partly filled s shell, so in the real crystal those ions may split into two valences, and have no moments. In our tests the lowest forms of BaBiO₃, SrBiO₃ and BiO₂ had two Bi sites and no moments."]}, "run_times": {"this_property": ["HSE06 single point with band energies (32 atoms, 15 k-points, bands at 5 k-points, spin-polarised): 2.5 min on 16 vCPUs (Intel Xeon)."]}}